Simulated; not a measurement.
{"formula": "SrPdO2", "space_group": "Cmcm", "property": "relaxed structure and formation energy", "method": {"name": "r²SCAN", "program": "dft", "known_error": "On oxides and halides in our tests, it missed measured formation enthalpies by 0.07 eV per atom and volumes by 1% on average. Its competing phases and elements may have used any of our builds. Put on one zero, their energies agreed within 0.13 meV per atom in nine of ten, but about one magnetic run in fifty ended in another state."}, "notes": ["A learned potential took the relaxation's first steps, and DFT finished it. No distortion of lower symmetry was looked for, except any that an order of spins or orbitals brings, so the crystal may be unstable against one.", "The hull is built from a list of measured and predicted phases of these elements, in the same method. Most of those were relaxed by a learned potential and then loosely by DFT, which in a few left the potential's cell as it was.", "In our tests the cohesive energies of 22 transition metals missed by 0.4 eV per atom on average, and a compound carries its elements' errors in proportion.", "The formation energy is relative to fcc Sr (ferromagnetic in r²SCAN, unlike the real metal; the moments lower that metal by about 8 meV per Sr atom), fcc Pd (ferromagnetic in r²SCAN, unlike the real metal; the moments lower that metal by about 10 meV per Pd atom) and O₂ molecules.", "Our list of phases has no other structure of this formula, so none was compared."], "caution": "Some of these results are doubtful; see the notes after them.", "values": {"formation_energy_eV_per_atom": -1.774, "energy_above_hull_meV_per_atom": 119, "cohesive_energy_eV_per_atom": 4.67, "band_gap_eV": 0.98, "gap_is_direct": false, "least_direct_gap_eV": 1.31, "density_g_per_cm3": 5.93, "volume_Å3_per_atom": 15.82, "magnetic_order": "none", "dimensions_of_bonding": 3, "is_polar": false, "nearest_neighbours_Å": {"Pd–O": 2.04, "Sr–O": 2.52}, "neighbours": {"Sr": "8 O (2 at 2.52, 2 at 2.55 and 4 at 3.08 Å) [distorted SrO₈ cube]", "Pd": "4 O at 2.04 Å and 2 Pd at 2.65 Å [PdO₄ square, angles 83 to 97°]", "O": "2 Pd at 2.04 Å (81° apart) and 4 Sr (1 at 2.52, 1 at 2.55 and 2 at 3.08 Å)"}, "shortest_distances_of_other_pairs_Å": {"Sr–Pd": 3.22, "Sr–Sr": 3.67}, "lowest_mixture_of_other_formulas": [{"formula": "Sr2PdO3", "space_group": "Immm", "share_of_atoms": 0.6, "formation_energy_eV_per_atom": -2.283, "structure_is_from": "the Materials Project"}, {"formula": "SrPd3O4", "space_group": "Pm-3n", "share_of_atoms": 0.4, "formation_energy_eV_per_atom": -1.309, "structure_is_from": "the Materials Project"}], "energy_above_that_mixture_meV_per_atom": 119}, "structure": {"cell": {"a": 5.69, "b": 8.402, "c": 5.293}, "sites": [["Sr", "4c", 0, 0.3491, 0.25], ["Pd", "4a", 0, 0, 0], ["O", "8g", 0.2378, 0.0911, 0.25]], "relaxed_in": "r²SCAN", "before_relaxation": {"source": "a calculated one from the Alexandria database", "space_group": "Cmcm", "cell": {"a": 5.759, "b": 8.457, "c": 5.424}, "sites": [["Sr", "4c", 0, 0.3483, 0.25], ["Pd", "4a", 0, 0, 0], ["O", "8g", 0.237, 0.0898, 0.25]]}}, "notes_on_the_results": {"notes": ["In a separate calculation of its elastic constants at 0 K, a strain lowered the structure's energy, so it came out mechanically unstable. These values are for it undistorted.", "Through its 8 O, Sr shares faces with 2 Sr, edges with 6 Sr and 6 Pd, and corners with 4 Sr and 4 Pd. Through its 4 O, Pd shares edges with 6 Sr and 2 Pd, and corners with 4 Sr.", "No moments survive from a start with parallel spins.", "The band gap is indirect, from the zone-boundary point k = (0, 1, 0) to a point near k = (0.5, 0.5, 0.35). The least direct gap lies at a point near k = (0.5, 0, 0). Here k is in the reciprocal axes of the conventional cell.", "In our tests on compounds of Rh, Ir, Pd, Pt or Au with oxygen or a halogen, so narrow a gap in r²SCAN was typically 45 to 65% narrower than HSE06's, which may itself be too wide."]}, "run_times": {"relaxation_and_ground_state": ["The learned potential PET-MAD, first guess at the structure, which DFT may not use (8 atoms): 11 s on 4 vCPUs (Intel Xeon).", "r²SCAN single point, 2 runs (8 atoms): 6 s (72 k-points, spin-polarised) and 9 s (300 k-points) on 4 vCPUs (AMD EPYC).", "r²SCAN relaxation (8 atoms, 72 k-points, 5 steps): 11 s on 4 vCPUs (AMD EPYC).", "r²SCAN single point with band energies, 2 runs (8 atoms, 72 k-points): 8 s (bands at 93 k-points) and 10 s (bands at 39 k-points) on 4 vCPUs (AMD EPYC).", "Together these used 3.7 vCPU-minutes."]}}